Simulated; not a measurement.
{"what": "The least recoil energy that knocks GeH off a surface, as in sputtering and in the ion step of plasma atomic layer etching", "surface": "Si₀.₅Ge₀.₅(100), with OH on each dimer's Si and H on its Ge, on alternate sides of the row", "kick": "It's given to the group GeH, led by its Ge, along the outward normal.", "series": "Other records change the material, its ending, the modifier, its coverage, the kicked atoms or the angle.", "method": "Born–Oppenheimer molecular dynamics in plane-wave PAW DFT, with r²SCAN in VASP, a cutoff of 400 eV and no dipole correction. It has a shifted 2×2 mesh, Gaussian smearing of 0.08 eV, whose free energy it follows, and the PAW files Ge, H, O and Si.", "search": "The kicked atoms are given one common velocity, and the rest start still, at 0 K. Velocity Verlet moves them on VASP's forces, with no thermostat and a time step that keeps each move under about 0.1 Å. As bonds stretch, the electrons are solved again from spin-polarised starts, and a lower state is taken. A trial near the threshold then goes back to about where that state became the lower. The energy that it still gains is added to the outward motion of the kicked atoms and their ligands. A trial ends once the leading atom has turned back, or has come clear, with whatever it carries, by 2.5 Å more than the covalent radii's sum and at least 4 Å, or by 0.8 Å less once it's over the whole slab and pulled by under 0.2 eV/Å. One that does neither in 1.6 ps or 700 steps, or that nears the slab's next image, counts as not leaving. One that is clear counts as leaving if it has energy to spare. That is its kinetic energy along the normal, less the binding that remains and the numerical drift of the total energy, of which a hot molecule, or one with atoms that weren't kicked, is charged only its rise's share. The binding comes from the slab and the fragment calculated apart, each neutral and as it stands. Kicks are tried until one that takes it off and one that doesn't lie within 6%. That assumes that a stronger kick never does less, which can fail where the atom runs into others or can take them with it. Where that seemed likely, a weaker kick was tried too.", "limits": "This is one site and one direction, and counts only the first flight. What leaves is taken to be neutral, and the electrons stay in their lowest state that was found. Their total spin is free to change, which a real flight may be too quick for, and would then cost more. There are no vibrations, which would spread the threshold, and no spin–orbit coupling, which would lower it for a heavy open-shell atom. It isn't the ion energy at which sputtering begins, since an ion passes on only part of its energy, and that has to be turned outwards.", "check_against_measurements": "Three thresholds in r²SCAN were checked against electron-beam damage. A threshold's largest part is the energy to free an atom, which was checked by 24 elements' cohesive energies, without zero-point or spin–orbit terms. In r²SCAN those are a mean of 0.36 eV (6%) off, and the differences between elements 0.51 eV (25%), of which 94% have the right sign. The three thresholds meet the marks that were set beforehand, and those differences miss theirs, of 20%. Neither check has a surface of this sort, so it's unchecked.", "slab": "Ge₂₈H₂₄O₄Si₂₈, over 122 Å². The slab was cut from the bulk crystal, with 7 atomic layers and an H-capped back. The lowest 2 layers and their H are held. The best arrangements from annealing with the learned potential PET-MAD-S were at most 0.01 eV lower in DFT. The alloy is one random arrangement, with each layer half Ge and every dimer Si–Ge, whereas Ge gathers at a real face. Its lattice is r²SCAN+rVV10's, from our DFT code. Its free atoms were relaxed in r²SCAN in VASP, to a largest force of 0.02 eV/Å.", "threshold_in_r²SCAN": {"eV": 8.37, "between_eV": [8.149, 8.597], "found": "as the middle of those two kicks, to within 2.7%", "the_Ge_leaves_just_above_it_as": "Ge"}, "the_kicked_atoms": {"about": "In r²SCAN, before the kick. Bonds are judged by distance, up to 1.25 times the covalent radii's sum, but none is counted between a compound's cations, and only one for an H on a non-metal. Bader's charges scatter by about 0.1 e between like atoms, and divide a bond between the host's own atoms unreliably.", "kicked_mass_Da": 73.6, "depth_of_the_Ge_under_the_highest_atom_Å": 2.14, "bonds_to_the_rest_Å": {"Ge–Si": [2.4, 2.41, 2.46]}, "bonds_within_the_group_Å": {"Ge–H": [1.55]}, "Bader_charges_e": {"the_kicked_Ge": 0.0, "the_whole_group": -0.29, "mean_of_the_atoms_that_hold_it": {"Si": 0.5}}, "the_slab's_gap_on_these_k_points_eV": 1.52}, "frozen_removal_energy": {"about": "The energy to take the kicked atoms far away with every atom frozen, theirs and the slab's, as single points on the r²SCAN structure. The slab and the free atoms are each neutral, and each the lowest that a few starting spins led to. The other methods start from r²SCAN's electronic states, and only rVV10 has long-range dispersion. Nothing relaxes, so it's more than a desorption energy.", "eV": {"r²SCAN": 6.26, "r²SCAN+rVV10": 6.46, "PBEsol": 6.21, "RPBE": 5.36, "HSE06": 6.46}, "the_methods": "agree that it costs energy", "spread_eV": 1.09, "spread_%_of_r²SCAN's": 17.5, "moments_in_r²SCAN_μB": {"free GeH": 1, "the slab that is left": 1.0}}, "trials_in_r²SCAN": [{"kick_eV": 8.149, "outcome": "the Ge turned back", "kicked_atoms_that_the_Ge_left_behind": ["H"], "after_fs": 349, "steps_calculated": 350, "highest_rise_of_the_group's_centre_Å": 3.84, "gained_by_changes_of_spin_state_eV": 0.05, "drift_of_the_total_energy_%_of_the_kick": 1.1}, {"kick_eV": 8.597, "outcome": "Ge leaves", "kicked_atoms_that_the_Ge_left_behind": ["H"], "after_fs": 196, "steps_calculated": 186, "highest_rise_of_the_group's_centre_Å": 4.02, "kinetic_energy_along_the_normal_eV": 0.42, "binding_that_remains_eV": 0.1, "spare_eV": 0.29, "gained_by_changes_of_spin_state_eV": 0.05, "drift_of_the_total_energy_%_of_the_kick": 0.4}, {"kick_eV": 9.07, "outcome": "Ge leaves", "kicked_atoms_that_the_Ge_left_behind": ["H"], "after_fs": 154, "steps_calculated": 147, "highest_rise_of_the_group's_centre_Å": 3.86, "kinetic_energy_along_the_normal_eV": 0.85, "binding_that_remains_eV": 0.16, "spare_eV": 0.68, "gained_by_changes_of_spin_state_eV": 0.02, "drift_of_the_total_energy_%_of_the_kick": 0.2}], "the_slowest_flight_that_left": {"about": "In r²SCAN, after the kick of 8.597 eV. The rise, the kinetic energy and the pull are along the normal, for the centre of mass of the kicked atoms with any ligands that hung on them, less any that have broken away. Their moment is that within the PAW spheres, which hold only part of it.", "columns": ["fs", "rise_Å", "kinetic_energy_eV", "the_cell's_potential_energy_eV", "pull_back_eV_per_Å", "moment_μB"], "rows": [[11.8, 0.55, 7.58, 0.98, 3.33, 0.0], [23.8, 1.05, 5.6, 2.74, 4.34, 0.0], [37.3, 1.51, 3.63, 4.36, 3.97, 0.0], [56.15, 2.01, 2.02, 5.29, 2.32, 0.0], [81.43, 2.51, 1.07, 6.03, 1.54, 0.0], [112.32, 3.01, 0.77, 6.31, 0.7, 0.69], [149.59, 3.51, 0.6, 6.71, 1.97, 0.7], [193.55, 4.0, 0.37, 6.8, -1.42, 0.76]], "hardest_pull_eV_per_Å": 4.36, "at_a_rise_of_Å": 1.1, "as_Ge_comes_clear": {"angle_from_the_normal_deg": 33, "kinetic_energy_of_its_sideways_motion_eV": 0.18, "kinetic_energy_of_the_slab_eV": 0.96, "largest_move_of_an_atom_of_the_slab_Å": 3.61}}, "tests_of_the_method": {"The frozen removal energy in r²SCAN on a Γ-centred 3×3 mesh": {"eV": 6.26, "difference_eV": 0.0, "difference_%": 0.0}}, "structure": {"about": "In Å, with atoms counted from 0.", "cell": [[11.067, 0.0, 0.0], [0.0, 11.067, 0.0], [0.0, 0.0, 25.2]], "symbols": ["Si", "Si", "Ge", "Si", "Ge", "Si", "Ge", "Ge", "Ge", "Si", "Ge", "Si", "Si", "Si", "Ge", "Ge", "Si", "Ge", "Ge", "Si", "Ge", "Si", "Si", "Ge", "Si", "Ge", "Si", "Ge", "Si", "Ge", "Ge", "Si", "Ge", "Si", "Si", "Ge", "Si", "Ge", "Ge", "Si", "Ge", "Si", "Si", "Ge", "Ge", "Ge", "Si", "Si", "Si", "Ge", "Si", "Ge", "Si", "Ge", "Si", "Ge", "H", "H", "H", "H", "H", "H", "H", "H", "H", "H", "H", "H", "H", "H", "H", "H", "O", "H", "H", "O", "H", "H", "O", "H", "H", "O", "H", "H"], "positions": [[8.3, 5.533, 2.959], [0.0, 8.3, 2.959], [8.3, 0.0, 2.959], [0.0, 2.767, 2.959], [2.767, 5.533, 2.959], [5.533, 8.3, 2.959], [2.767, 0.0, 2.959], [5.533, 2.767, 2.959], [9.683, 4.15, 4.343], [1.383, 6.917, 4.343], [9.683, 9.683, 4.343], [1.383, 1.383, 4.343], [4.15, 4.15, 4.343], [6.917, 6.917, 4.343], [4.15, 9.683, 4.343], [6.917, 1.383, 4.343], [0.049, 5.52, 5.708], [2.754, 8.275, 5.749], [0.003, 0.042, 5.769], [2.721, 2.81, 5.677], [5.539, 5.529, 5.73], [8.255, 8.302, 5.692], [5.547, 11.051, 5.719], [8.334, 2.739, 5.794], [1.363, 4.132, 7.137], [4.164, 6.915, 7.231], [1.402, 9.698, 7.075], [4.116, 1.39, 7.0], [6.94, 4.161, 7.08], [9.662, 6.905, 7.004], [6.904, 9.67, 7.176], [9.719, 1.398, 7.24], [2.726, 5.49, 8.628], [5.539, 8.304, 8.652], [2.773, 11.053, 8.378], [5.534, 2.78, 8.397], [8.284, 5.538, 8.385], [11.05, 8.329, 8.396], [8.341, 11.062, 8.649], [0.038, 2.768, 8.585], [4.215, 4.086, 9.984], [6.984, 6.841, 9.858], [4.087, 9.763, 9.856], [6.833, 1.431, 9.962], [9.641, 4.228, 9.886], [1.292, 6.982, 9.958], [9.768, 9.618, 9.945], [1.454, 1.293, 9.826], [6.045, 5.098, 11.154], [8.798, 7.778, 11.143], [5.005, 0.425, 11.144], [7.767, 3.331, 11.188], [10.534, 6.034, 11.178], [2.258, 8.891, 11.145], [0.489, 10.616, 11.096], [3.262, 2.164, 11.162], [7.483, 4.721, 2.046], [9.133, 6.326, 2.044], [0.831, 9.102, 2.049], [10.237, 7.505, 2.044], [7.467, 10.225, 2.018], [9.121, 0.841, 2.006], [10.257, 1.954, 2.036], [0.807, 3.582, 2.037], [3.584, 6.371, 2.0], [1.93, 4.685, 2.029], [6.342, 9.119, 2.042], [4.724, 7.488, 2.036], [1.928, 10.234, 2.017], [3.598, 0.842, 2.015], [6.372, 3.599, 2.017], [4.704, 1.916, 2.021], [5.567, 5.543, 12.68], [6.11, 6.191, 13.145], [8.359, 8.136, 12.584], [5.363, 10.929, 12.665], [5.916, 0.417, 13.228], [8.173, 2.979, 12.639], [10.866, 5.504, 12.715], [0.342, 6.066, 13.281], [2.658, 8.541, 12.598], [0.002, 11.069, 12.617], [0.577, 0.601, 13.109], [2.816, 2.489, 12.61]], "held_atoms": [0, 1, 2, 3, 4, 5, 6, 7, 8, 9, 10, 11, 12, 13, 14, 15, 56, 57, 58, 59, 60, 61, 62, 63, 64, 65, 66, 67, 68, 69, 70, 71], "kicked_atoms": [49, 74], "direction_of_the_kick": [0, 0, 1], "moves_of_over_0.2_Å_by_the_end_of_the_trial_at_8.597_eV": {"Si 36": [0.08, 0.1, 0.16], "Ge 37": [-0.14, -0.05, 0.28], "Si 41": [0.03, 0.2, 0.05], "Ge 44": [0.05, -0.06, 0.25], "Ge 45": [0.01, -0.02, 0.2], "Si 46": [-0.33, -0.19, 0.13], "Si 47": [-0.14, 0.0, 0.15], "Ge 49": [0.71, -0.32, 4.07], "Si 52": [0.69, -0.71, 0.53], "Si 54": [-0.19, -0.12, 0.14], "H 73": [0.06, 0.24, -0.07], "H 74": [2.82, -2.23, 0.33], "H 77": [-0.22, 0.11, 0.17], "O 78": [1.46, -1.31, -0.56], "H 79": [1.75, -1.99, -1.6], "O 81": [0.05, -0.13, 0.19], "H 82": [-0.91, 0.14, -0.11]}}, "run_times": ["r²SCAN relaxation in VASP (84 atoms): 767 s on 32 vCPUs (Intel Xeon).", "single point in VASP (r²SCAN), 6 runs (82 to 84 atoms): 78 to 959 s each on 32 vCPUs (AMD EPYC, Intel Xeon).", "single points of a free atom or molecule in VASP, in several spin states (r²SCAN), 2 runs (1 to 2 atoms): 32 to 74 s each on 16 vCPUs (AMD EPYC).", "a leg of a r²SCAN trajectory in VASP, 11 runs (84 atoms): 689 to 8,498 s each on 32 vCPUs (AMD EPYC, Intel Xeon).", "single points in VASP (r²SCAN, r²SCAN+rVV10, PBEsol, RPBE), 2 runs (82 to 84 atoms): 208 to 711 s each on 32 vCPUs (AMD EPYC).", "single points of a free atom or molecule in VASP, in several spin states (r²SCAN, r²SCAN+rVV10, PBEsol, RPBE) (2 atoms): 85 s on 16 vCPUs (AMD EPYC).", "r²SCAN single point in VASP, with Bader's charges by critic2 (84 atoms): 205 s on 32 vCPUs (AMD EPYC).", "single points in VASP (r²SCAN, HSE06), 2 runs (82 to 84 atoms): 1,173 to 2,127 s each on 32 vCPUs (AMD EPYC, Intel Xeon).", "single points of a free atom or molecule in VASP, in several spin states (r²SCAN, HSE06) (2 atoms): 82 s on 16 vCPUs (Intel Xeon)."]}